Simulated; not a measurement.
{"formula": "Ba2AuIn", "space_group": "P4/mmm", "property": "Mössbauer parameters", "of": {"nucleus": "197Au"}, "method": {"name": "r²SCAN", "program": "dft", "known_error": "Those of linear gold(I) were 11 to 38% too small, and those of square-planar gold(III) up to 1.9 mm/s off, most of all where the measured one is near zero."}, "notes": ["Spin–orbit coupling is left out, which can move the gradients at and beside Au and In. In our tests it moved some heavy elements' by next to nothing, and Bi's in Bi₂Se₃ by over half.", "The line was fitted to shifts from −1.47 to +2.45 mm/s, so one outside that range may be further off."], "values": {"sites": {"Au": {"isomer_shift_mm_per_s": null, "quadrupole_splitting_mm_per_s": -0.5, "Vzz_1e21_V_per_m2": -4.75, "asymmetry": 0, "Vzz_axis": "along c"}}}, "structure": {"cell": {"a": 4.013, "c": 8.712}, "sites": [["Ba", "2g", 0, 0, 0.2297], ["Au", "1c", 0.5, 0.5, 0], ["In", "1d", 0.5, 0.5, 0.5]], "relaxed_in": "r²SCAN", "starting_structure": "a calculated one from the Alexandria database"}, "ground_state": {"method": "r²SCAN", "program": "dft", "energy_above_hull_meV_per_atom": 55, "magnetic_order": "none"}, "notes_on_the_results": {"notes": ["The parameters are for atoms at rest. Velocities are for the γ ray of 77.3 keV. The splitting has the sign of eQVzz, for the ground level's tabulated quadrupole moment Q of +547 mb (Stone, IAEA, INDC(NDS)-0833, 2021).", "At Au the isomer shift comes out as +7.39 mm/s.", "By Löwdin's projections in the DFT code, Au's d orbitals hold 9.73 electrons, and dxy + dx²−y² − (dxz + dyz)/2 − dz² is 0.00, with z along the axis of Vzz. These counts move charge from anions to cations, so they compare only between sites with like neighbours, and to about 0.03 electron. A positive imbalance makes Vzz more positive, but uneven p orbitals, which aren't counted, often outweigh it.", "The isomer shift is against a source in Pt, from the density at the nucleus by a straight line that is fitted to the measured shifts of 12 sites. It misses those by nearly a fifth of their range, so the shift isn't given as a value."]}, "run_times": {"this_property": ["r²SCAN single point with electric field gradients (4 atoms, 7,056 k-points): 36 s on 4 vCPUs (Intel Xeon).", "r²SCAN single point with electric field gradients on a coarser k-mesh as a check (4 atoms, 2,800 k-points): 45 s on 4 vCPUs (Intel Xeon).", "r²SCAN single point (4 atoms, 1,440 k-points): 22 s on 4 vCPUs (AMD EPYC).", "Together these used 6.9 vCPU-minutes."]}}